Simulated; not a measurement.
{"step": "CH3CHCHC* → CH2CHCHC* + H*", "face": "NiAl(110)", "about": "Part of a network of reactions for the thermal atomic layer deposition of NiAl on itself. The slab was cut from the crystal at rev-vdW-DF2's lattice (a = 2.881 Å), and is 6.2 Å thick, with its lowest 50% of atoms held and Al and Ni outermost. In rev-vdW-DF2 it had the lowest surface energy of 8 endings of 5 low-index faces that aren't polar, each in its smallest cell, at chemical potentials midway between those of the film's equilibria with its two neighbouring solids. In rev-vdW-DF2's tests of this slab with Cl, CO and an adatom, a finer k-mesh than the energies' moved an energy of adsorption by up to 0.02 eV (1.2%), a wider cell (where the site was the same) by 0.01 eV (1.1%), and more held layers by 0.04 eV (2.9%), where the percentages are of those energies' mean size.", "method": "Plane-wave PAW DFT in our DFT code. rev-vdW-DF2 made the structures and vibrations, from starts that learned potentials proposed, and r²SCAN+rVV10, optB88-vdW and RPBE are single points on those structures. optB88-vdW is close kin to rev-vdW-DF2, so their agreement shows little, and RPBE has no dispersion, so it binds large fragments too weakly. A star marks what is adsorbed. Each fragment is alone in its cell on a clean face, where a film that grows is crowded and rough. Energies are electronic, with no zero-point energy unless they say so. The slab is Al32Ni32, with its lowest 32 atoms held, in a cell of 0.94 nm² by 25 Å, with a dipole correction. Its k-mesh is 2×2 shifted for structures and 3×3 for energies, which are extrapolated from a Gaussian smearing of 0.2 eV. Each energy had a search for lower electronic states. rev-vdW-DF2's also tested for a magnet, and the other methods have spin only where it found one. Wavenumbers are with the slab held still, so by the reduced mass the stretch of a bond to one of its atoms is too low, by up to about half where that atom is much the lighter. Reactants and products are each at their lowest found, and apart, from runs that aren't among those timed here. Atoms count as bonded within 1.22 times the sum of their covalent radii plus 0.1 Å, and hollows of different stacking aren't told apart.", "search": "The learned potential PET-MAD began 18 scans and 40 guesses with the bonds half made, and refined the lowest, which it also tried at 24 other places. Another learned potential climbed from 32 copies of the lowest tops. DFT tried 2 of the lowest paths, and a lower one may exist. Moves between sites and conformers are taken to be faster than the step. One calculator jumped between all these structures, which is the likely cause of any warning on its trajectory's energy.", "known_errors": ["Against 15 barriers of small molecules on Ru, Rh, Ir and NiAl, derived from measurements (three are those of functionals that match molecular beams, one of them RPBE), the mean absolute error was 0.41 eV (46% of the mean size) in rev-vdW-DF2, 0.50 (55%) in r²SCAN+rVV10, 0.35 (39%) in optB88-vdW and 0.16 (18%) in RPBE. On average rev-vdW-DF2 put the 7 from the gas 0.56 eV (77%) too low, the 5 splittings on the surface 0.29 eV (31%) too low and the 3 recombinations 0.28 eV (22%) too high. In rev-vdW-DF2, 29 differences between them of over 0.2 eV (0.87 on average) were 58% off, and 86% had the right sign. So rev-vdW-DF2 missed our pass mark (0.2 eV and 25%, with differences under 50% off and 85% right in sign). RPBE met it. Trends between faces are barely tested. No measured case had a halogen, a precursor or a large ligand, or was on Mo or a silicide.", "A random 162 steps were searched again on PET-MAD alone, about three times as hard and from another seed. In rev-vdW-DF2 its top was over 0.1 eV lower (about 14% of a typical barrier) in 24, and that much higher in 11. Only 10 of the lower ones were converged saddles that lead to the products, and those were at most 0.5 eV lower.", "As a test of the program alone, VASP made r²SCAN+rVV10 single points on the same structures for 1099 steps of smaller fragments without spin. Its barriers differed from our DFT code's by a mean 0.004 eV (0.6% of their mean size), and by at most 0.03."], "outcome": "The top is a saddle that was converged on DFT's forces, with a negative curvature along its mode. DFT relaxations from its two sides gave the structures before and after it. Those could stop at 0.05 eV/Å, so either may be a shelf and no true minimum.", "top_above_the_reactants_eV": {"rev-vdW-DF2": 0.9, "r²SCAN+rVV10": 1.0, "optB88-vdW": 0.9, "RPBE": 0.96, "range": "0.10 eV, 11% of their mean size (0.10 eV without RPBE)"}, "reaction_energy_eV": {"rev-vdW-DF2": 0.37, "r²SCAN+rVV10": 0.39, "optB88-vdW": 0.37, "RPBE": 0.29, "range": "0.10 eV, 28% of their mean size (0.02 eV without RPBE)", "signs": "agree"}, "rates": {"about": "By transition-state theory, at kT/h over the highest in free energy of the top and the two sides, with no tunnelling, diffusion or count of equivalent paths. Where two fragments meet, a constant is per site, and is to be multiplied by both coverages. The adsorbate's atoms vibrate harmonically on a rigid slab, with imaginary modes and those under 50 cm⁻¹ raised to that, which understates the entropy of what is loosely bound.", "°C": [200, 300, 400], "forward": {"rev-vdW-DF2_zero_point_change_to_the_top_eV": -0.19, "rev-vdW-DF2_prefactor_over_the_top_at_300_°C_per_s": "5.3e+12", "log10_rate_constant_per_s": {"rev-vdW-DF2": [5.1, 6.5, 7.5], "r²SCAN+rVV10": [4.1, 5.6, 6.7], "optB88-vdW": [5.1, 6.5, 7.5], "RPBE": [4.5, 6.0, 7.1], "range": [1.0, 0.9, 0.8], "range_without_RPBE": [1.0, 0.9, 0.8]}}, "backward": {"rev-vdW-DF2_zero_point_change_to_the_top_eV": -0.04, "rev-vdW-DF2_prefactor_over_the_top_at_300_°C_per_s": "1.6e+12", "log10_rate_constant_per_s": {"rev-vdW-DF2": [7.0, 7.9, 8.6], "r²SCAN+rVV10": [6.1, 7.2, 8.0], "optB88-vdW": [7.0, 7.9, 8.6], "RPBE": [5.6, 6.7, 7.6], "range": [1.4, 1.2, 1.0], "range_without_RPBE": [0.9, 0.7, 0.6]}}}, "in_rev-vdW-DF2": {"apart": {"CH3CHCHC*": "C to 2 Al and 2 Ni; C to 1 Ni (×2)", "CH2CHCHC*": "C to 2 Al and 2 Ni; C to 1 Ni", "H*": "H to 1 Al and 2 Ni"}, "along_the_path": {"before": {"eV_against_the_top_on_the_structures_mesh": -0.79, "parting_C6–H9_Å": 1.11, "bonded": "C to 2 Al and 2 Ni"}, "top": {"eV_against_the_top_on_the_structures_mesh": 0.0, "parting_C6–H9_Å": 1.63, "bonded": "C to 2 Al and 2 Ni; C to 1 Ni; H to 1 Ni"}, "after": {"eV_against_the_top_on_the_structures_mesh": -0.46, "parting_C6–H9_Å": 2.95, "bonded": "C to 2 Al and 2 Ni; C to 1 Ni; H to 1 Al and 2 Ni"}}, "at_the_top": {"bonds_to_the_slab_Å": {"C1–Ni(s)": [1.92, 1.96], "C1–Al(s)": [2.15, 2.19], "C2–Ni(s)": [2.26], "H9–Ni(s)": [1.67]}, "own_bonds_Å": {"C1–C2": 1.43, "C2–H3": 1.1, "C2–C4": 1.43, "C4–H5": 1.09, "C4–C6": 1.39, "C6–H7": 1.09, "C6–H8": 1.09}, "bader_charge_e": -1.52, "bader_charges_e": {"C1": -1.28, "C2": -0.07, "H3": 0.02, "C4": -0.02, "H5": 0.03, "C6": -0.1, "H7": 0.03, "H8": 0.05, "H9": -0.18}, "work_function_eV": {"clean": 4.89, "with_it": 4.39}, "d_band_centre_of_the_bonded_atoms_when_clean_eV": -1.53, "largest_move_of_a_slab_atom_Å": 0.39, "wavenumbers_cm-1": "731i 70 155 165 274 316 347 351 498 527 641 710 798 843 927 968 1046 1100 1192 1254 1371 1397 1496 2976 3003 3048 3104", "structure_Å": "C1 0.00 0.00 0.91; C2 -0.49 -0.68 2.06; H3 -1.47 -0.40 2.48; C4 0.20 -1.67 2.81; H5 -0.41 -2.32 3.45; C6 1.57 -1.93 2.72; H7 2.25 -1.12 2.44; H8 2.02 -2.70 3.35; H9 1.85 -2.70 1.31; Al(s) -1.60 1.18 0.00; Al(s) 1.61 -1.05 -0.05; Ni(s) -1.01 -1.41 -0.02; Ni(s) 0.96 1.44 0.08; Ni(s) 2.41 -3.41 -0.09"}}, "run_times": ["a search for a fragment's poses with the learned potential PET-MAD (73 atoms): 206 s on 16 vCPUs (AMD EPYC).", "a search for a step's saddles with the learned potential PET-MAD (73 atoms): 409 s on 16 vCPUs (AMD EPYC).", "rev-vdW-DF2 search for a saddle and its ends in our DFT code, with the learned potential PET-MAD choosing the steps (73 atoms): 350 s on 16 vCPUs (AMD EPYC).", "rev-vdW-DF2 relaxation of a slab in our DFT code (64 atoms): 23 s on 16 vCPUs (AMD EPYC).", "rev-vdW-DF2 single point on a slab in our DFT code, with a search for lower electronic states, 3 runs (64 to 73 atoms): 12 to 166 s each on 16 vCPUs (AMD EPYC).", "r²SCAN+rVV10 single point on a slab in our DFT code, with a search for lower electronic states, 2 runs (64 to 73 atoms): 68 to 81 s each on 16 vCPUs (AMD EPYC).", "optB88-vdW single point on a slab in our DFT code, with a search for lower electronic states, 2 runs (64 to 73 atoms): 25 s each on 16 vCPUs (AMD EPYC).", "RPBE single point on a slab in our DFT code, with a search for lower electronic states, 2 runs (64 to 73 atoms): 17 to 27 s each on 16 vCPUs (AMD EPYC).", "searches for saddles and their ends with a learned potential, and not DFT (73 atoms): 21 s on one shared H100.", "rev-vdW-DF2 force constants of an adsorbate by finite differences in our DFT code, 2 runs (73 atoms): 189 to 231 s each on 16 vCPUs (AMD EPYC)."]}